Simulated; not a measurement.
{"formula": "Sc2TaRu3", "space_group": "Cmmm", "property": "surface energy and work function", "of": {"face": "(1 1 0)", "terminations": ["Sc, with Ru at 0.72 Å and Sc at 1.44 Å beneath it as cut", "Ru, with Ta at 0.68 Å beneath it as cut"]}, "method": {"name": "r²SCAN on a slab", "program": "dft", "known_error": "In our r²SCAN tests, work functions were 0.2 eV too low on average and up to 0.7 (37 faces of 16 crystals), and five elements' mean surface energies within 21% of measurement; compounds' are untested."}, "notes": ["The surface stress is rough: in our test on one face of a metal, it went from 0.8 to 1.9 N/m with the mesh and the thickness.", "The slab's two sides differ, so its energy and stress are their means, and any pair of numbers is in the order of the terminations.", "The slab is bare and stoichiometric. A learned potential (PET-OMat) chose its cut and starting positions, from which r²SCAN relaxed it, with its middle held. A reconstruction may have been missed, and no other thickness was tried.", "The values leave out spin–orbit coupling."], "caution": "The crystal's structure or ground state is in some doubt; see the notes after the results.", "values": {"mean_surface_energy_J_per_m2": 2.58, "work_function_eV": [3.29, 4.22], "mean_tensile_surface_stress_averaged_over_directions_N_per_m": 0.9, "outer_atoms_move_out_from_slab_middle_A": [{"Sc": -0.09}, {"Ru": -0.15}]}, "structure": {"cell": {"a": 4.519, "b": 13.48, "c": 3.165}, "sites": [["Sc", "4i", 0, 0.3323, 0], ["Ta", "2a", 0, 0, 0], ["Ru", "2c", 0.5, 0, 0.5], ["Ru", "4j", 0, 0.1588, 0.5]], "relaxed_in": "r²SCAN", "starting_structure": "a calculated one from the Alexandria database", "slab": {"atoms": 24, "thickness_A": 17.1, "surface_cell": {"a": 3.16, "b": 7.11, "gamma": 90.0}}}, "ground_state": {"method": "r²SCAN", "program": "dft", "energy_above_hull_meV_per_atom": 6, "magnetic_order": "none"}, "notes_on_the_results": {"notes": ["The cut breaks 26.7 Sc–Ru (2.76 to 2.82 Å), 8.9 Ru–Ru (3.11 Å), 8.9 Sc–Ta (3.20 Å), 8.9 Ta–Ru (2.76 Å) and 4.4 Sc–Sc (3.17 Å) bonds per nm², for the two new faces together.", "Another cut of this face gives 2.59 J/m², as the mean of its two sides.", "Another cut of this face gives 2.61 J/m².", "The remaining notes are on the crystal's structure and ground state.", "The crystal lies 6 meV per atom above another structure of this formula, one built by analogy with a form of Sc₂VRu₃, in space group Cmmm too but with its atoms arranged differently."]}, "run_times": {"this_property": ["The learned potential PET-OMat, first guess at the structure, which DFT may not use (6 atoms): 9 s on 4 vCPUs (Intel Xeon).", "The learned potential PET-OMat, screening and relaxations of candidate slabs, 3 runs (at most 112 atoms): from 41 s (1 face) to 79 s (13 faces) on 16 vCPUs, summing to 3.3 min.", "r²SCAN relaxation in a fixed cell, 6 runs (cell with vacuum): from 11 s (12 atoms, 96 k-points, 4 steps) to 2.4 min (48 atoms, 36 k-points, 6 steps) on 16 vCPUs, summing to 9.7 min.", "r²SCAN single point (12 atoms, 216 k-points, cell with vacuum): 48 s on 4 vCPUs (Intel Xeon).", "r²SCAN single point, 10 runs: from 10 s (6 atoms, 2,160 k-points) to 2.8 min (48 atoms, 72 k-points, cell with vacuum) on 16 vCPUs, summing to 10 min.", "Together these used 6.2 vCPU-hours.", "These runs were for 6 cuts of its faces together."]}}